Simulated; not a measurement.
{"formula": "CuPdF4", "space_group": "P2_1/c", "property": "band gap and magnetic moments under pressure", "method": {"name": "r²SCAN, from cells of slightly less and more volume with the shape and atoms relaxed, at 0 K", "program": "dft", "known_error": "In our tests of r²SCAN on nine mostly stiff crystals without moments, the gap's dE/d ln V was on average 1.0 eV from the measured one and its dE/dP 7 meV per GPa, though a soft crystal's error per GPa can be many times that, and those tests say nothing of a magnet's slopes."}, "notes": ["The remaining notes are on the crystal's structure and ground state.", "r²SCAN can choose the wrong magnetic order, or give one to a crystal that really has none."], "caution": "Some of these results are doubtful; see the notes after them.", "structure": {"cell": {"a": 5.323, "b": 4.39, "c": 6.949, "beta": 105.1}, "sites": [["Cu", "2a", 0, 0, 0], ["Pd", "2d", 0.5, 0, 0.5], ["F", "4e", 0.1489, 0.1818, 0.3763], ["F", "4e", 0.3331, 0.6623, 0.6075]], "relaxed_in": "r²SCAN", "starting_structure": "a calculated one from the Open Quantum Materials Database"}, "values": {"gap_slope_with_pressure_meV_per_GPa": null, "gap_slope_with_log_volume_eV": 1.9, "least_direct_gap_slope_with_log_volume_eV": 1.5, "log_moment_slope_with_log_volume": 0.21, "hydrostatic_bulk_modulus_GPa": null}, "ground_state": {"method": "r²SCAN", "program": "dft", "energy_above_hull_meV_per_atom": 57, "band_gap_eV": 0.62, "magnetic_order": "ferromagnetic", "kind_of_order_is_decided_in_this_method": false}, "notes_on_the_results": {"notes": ["With 2% less and more volume (steps of 0.02 in ln V), and the shape and atoms relaxed, in the same magnetic order, the pressure changes by +0.89 and −0.73 GPa, which is a bulk modulus of 40.4 GPa. Each 1% of volume changes a by 0.13%, b by 0.12% and c by 0.73%, and the angles too. Since layers, chains and molecules are too easily squeezed without dispersion forces, that modulus can't be trusted, and nor can a slope per GPa, so neither counts as a result.", "The r²SCAN gap changes by −38 meV when squeezed and by +38 meV when stretched, so dE/d ln V is 1.90 eV and dE/dP is −47.1 meV per GPa.", "The least direct gap changes by −30 meV when squeezed and by +30 meV when stretched, so its dE/d ln V is 1.50 eV and its dE/dP is −37.1 meV per GPa.", "The integral of the spin density's size, which is 0.19 μB per atom, changes by −0.42% when squeezed and by +0.42% when stretched, so d ln m/d ln V is 0.21. The net moment doesn't change.", "The remaining notes are on the crystal's structure and ground state.", "The magnetic order is undecided, since the lowest states are too close to rank with confidence.", "The gap depends on the order: in r²SCAN and on the same k-points, another state, with opposed spins and no net moment, has a gap that is 0.20 eV wider.", "Without a U, the gap in r²SCAN of a compound with moments on an open d shell can be several times too narrow."]}, "run_times": {"this_property": ["r²SCAN relaxation in a fixed cell, 9 runs (12 atoms, 240 k-points, spin-polarised): from 17 s (1 step) to 44 s (5 steps) on 16 vCPUs (AMD EPYC), summing to 4.7 min.", "r²SCAN single point with band energies, 3 runs (12 atoms, 240 k-points, bands at 79 k-points, spin-polarised): 18 to 25 s each on 16 vCPUs (AMD EPYC), summing to 62 s.", "Together these used 91 vCPU-minutes."]}}